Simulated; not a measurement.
{"material": "monolayer GaS on Ag(111)", "family": "contacts to monolayer semiconductors", "design": {"channel": "GaS", "contact": "Ag", "face": null}, "system": "monolayer GaS on Ag(111)", "channel": "GaS", "contact": "Ag", "contact_structure": "fcc", "contact_face": "(111)", "method": "One unstrained sheet on a slab of the contact, relaxed in r²SCAN+rVV10 by our DFT code, with 0.1 eV of Gaussian smearing, from a structure that the learned potential PET-MAD had chosen and relaxed. The free sheet's HSE06 band edges, with spin–orbit shifts from r²SCAN in VASP, are placed by the electrostatic potential at the sheet's innermost atoms. The values are the cells' weighted mean.", "check_against_measurements": {"summary": "Against published spectra of 18 monolayers on clean conductors (such as those of Bruix et al.), hole barriers were 0.20 eV off (root mean square, and 0.64 at worst), and the change from one channel to another 0.13 eV off, while three monolayer transistors' electron barriers (Xing et al. and Liu et al.) were 0.16 to 0.63 eV under the calculated ones. The change from one contact to another is much less sure: in those spectra it was 0.23 eV off, no better than predicting no change (0.20), and in devices, mostly of thicker flakes that were calculated as one sheet, it was 0.34 eV off against 0.42, a gain that rests on one laboratory's series, with only 5 of 14 large calculated changes measured at half their size or more. One more measured contact gave no result, as its relaxation didn't settle. A later comparison, with one spectrum each of MoSSe, WSSe, PtTe₂, phosphorene, arsenene and PbI₂ (such as that of Sakano et al.), was worse: their hole barriers were 0.38 eV off (0.73 for phosphorene), and a change of channel 0.41 eV, against 0.73 for predicting none. Beyond those, only the dichalcogenides of Mo and W, PtSe₂, InSe and GaSe were compared. The other properties, the metallic compounds and most of the other contacts weren't.", "properties": {"electron barrier": {"bar": "missed, with an error of 0.23 eV in a change of contact in spectra, against 0.20 for predicting no change, though it met the bar in devices and, over all the spectra, for a change of channel", "least_change_taken_as_resolved": "0.45 eV"}, "hole barrier": {"bar": "missed, with an error of 0.23 eV in a change of contact in spectra, against 0.20 for predicting no change, though it met the bar in devices and, over all the spectra, for a change of channel", "least_change_taken_as_resolved": "0.45 eV"}}, "failed": {"a barrier's change between two contacts, against spectra": "an error in a change of 0.23 eV, against a bar of 0.40 and 0.20 for predicting no change, though it beat that against devices"}}, "limits": "This is an ideal, clean and static contact to an undoped sheet, unlike a metal that is evaporated straight onto one. The free sheet's edges are moved rigidly, which leaves out the contact's screening of the gap and the mixing of their states. Barriers read from transistors can be far lower. Only pure Fe, Co and Ni have spin, and no charge density wave is looked for, though a contact's free top layer can relax into one. The sheet can shift one thin slab's work function by up to about 0.3 eV.", "definitions": "The electron barrier is the sheet's conduction edge less the Fermi level, and the hole barrier the Fermi level less its valence edge. The spacing is between the two facing planes of atoms. The work of separation parts the two without letting either relax.", "free_sheet": {"structure": "GaSe type", "lattice_A": [3.576, 3.576], "ionisation_energy_eV": 6.808, "electron_affinity_eV": 3.534}, "values": {"electron_barrier_eV": 0.486, "hole_barrier_eV": 2.789, "work_function_of_slab_underside_eV": 4.583, "vacuum_level_change_on_adding_sheet_eV": -0.544, "rigid_work_of_separation_J_per_m2": 0.437, "spacing_between_outer_planes_A": 2.892}, "cells": [{"contact_thickness": "4 planes", "contact_strains": [-0.0141, -0.0141], "area_A2": 132.89, "weight": 0.5, "values": {"electron_barrier_eV": 0.489, "hole_barrier_eV": 2.786, "work_function_of_slab_underside_eV": 4.606, "vacuum_level_change_on_adding_sheet_eV": -0.562, "rigid_work_of_separation_J_per_m2": 0.419, "spacing_between_outer_planes_A": 2.927}, "largest_force_eV_per_A": 0.027, "structure_from_learned_potential": {"cell_A": [[0.0, 12.387, 0.0], [-10.728, -6.194, 0.0], [0.0, 0.0, 28.731]], "symbols": ["Ga", "Ga", "S", "S", "Ga", "Ga", "S", "S", "Ga", "Ga", "S", "S", "Ga", "Ga", "S", "S", "Ga", "Ga", "S", "S", "Ga", "Ga", "S", "S", "Ga", "Ga", "S", "S", "Ga", "Ga", "S", "S", "Ga", "Ga", "S", "S", "Ga", "Ga", "S", "S", "Ga", "Ga", "S", "S", "Ga", "Ga", "S", "S", "Ag", "Ag", "Ag", "Ag", "Ag", "Ag", "Ag", "Ag", "Ag", "Ag", "Ag", "Ag", "Ag", "Ag", "Ag", "Ag", "Ag", "Ag", "Ag", "Ag", "Ag", "Ag", "Ag", "Ag", "Ag", "Ag", "Ag", "Ag", "Ag", "Ag", "Ag", "Ag", "Ag", "Ag", "Ag", "Ag", "Ag", "Ag", "Ag", "Ag", "Ag", "Ag", "Ag", "Ag", "Ag", "Ag", "Ag", "Ag", "Ag", "Ag", "Ag", "Ag", "Ag", "Ag", "Ag", "Ag", "Ag", "Ag", "Ag", "Ag", "Ag", "Ag", "Ag", "Ag", "Ag", "Ag", "Ag", "Ag", "Ag", "Ag", "Ag", "Ag", "Ag", "Ag", "Ag", "Ag"], "positions_A": [[-9.214, -2.714, 20.623], [-9.218, -2.72, 18.168], [-9.222, -0.649, 21.71], [-9.201, -0.656, 17.065], [-5.637, -2.711, 20.644], [-5.638, -2.715, 18.194], [-5.636, -0.648, 21.731], [-5.644, -0.652, 17.088], [-7.425, 0.382, 20.643], [-7.43, 0.376, 18.194], [-7.43, 2.457, 21.708], [-7.431, 2.426, 17.064], [-9.215, 3.478, 20.624], [-9.222, 3.474, 18.162], [-9.217, 5.544, 21.694], [-9.218, 5.54, 17.043], [-3.854, 0.384, 20.641], [-3.857, 0.381, 18.19], [-3.849, 2.456, 21.705], [-3.867, 2.432, 17.058], [-5.64, 3.48, 20.624], [-5.645, 3.476, 18.167], [-5.639, 5.546, 21.697], [-5.641, 5.539, 17.038], [-7.424, 6.577, 20.618], [-7.426, 6.57, 18.164], [-7.43, 8.636, 21.707], [-7.416, 8.651, 17.067], [-0.276, 0.385, 20.622], [-0.279, 0.383, 18.16], [-0.277, 2.447, 21.697], [-0.274, 2.448, 17.041], [-2.064, 3.48, 20.614], [-2.068, 3.478, 18.153], [-2.066, 5.546, 21.694], [-2.066, 5.543, 17.032], [-3.851, 6.577, 20.617], [-3.852, 6.572, 18.152], [-3.844, 8.637, 21.706], [-3.862, 8.654, 17.058], [-0.276, 6.576, 20.617], [-0.28, 6.573, 18.16], [-0.275, 8.645, 21.7], [-0.278, 8.639, 17.039], [-2.063, 9.674, 20.626], [-2.065, 9.673, 18.169], [-2.056, 11.737, 21.706], [-2.084, 11.746, 17.06], [-9.61, -3.582, 14.201], [-6.792, -3.26, 14.224], [-8.479, -0.965, 14.221], [-10.166, 1.314, 14.203], [-5.646, -0.649, 14.234], [-7.335, 1.647, 14.221], [-9.028, 3.92, 14.19], [-2.813, -0.334, 14.22], [-4.505, 1.961, 14.217], [-6.206, 4.248, 14.199], [-7.913, 6.526, 14.19], [0.001, -0.005, 14.189], [-1.687, 2.283, 14.202], [-3.381, 4.564, 14.195], [-5.088, 6.842, 14.202], [-0.569, 4.9, 14.195], [-2.266, 7.168, 14.197], [-3.957, 9.444, 14.22], [-1.125, 9.773, 14.2], [-0.188, 1.63, 11.816], [-8.093, -4.238, 11.816], [-9.787, -1.956, 11.816], [-0.753, 6.52, 11.816], [-6.964, -1.63, 11.816], [-8.658, 0.652, 11.816], [-10.351, 2.934, 11.816], [-4.14, -1.304, 11.816], [-5.834, 0.978, 11.816], [-7.528, 3.26, 11.816], [-9.222, 5.542, 11.816], [-1.317, 11.409, 11.816], [-3.011, 1.304, 11.816], [-4.705, 3.586, 11.816], [-6.399, 5.868, 11.816], [-1.882, 3.912, 11.816], [-3.576, 6.194, 11.816], [-5.27, 8.476, 11.816], [-2.447, 8.802, 11.816], [-1.506, 0.652, 9.417], [-9.41, -5.216, 9.417], [-0.376, 3.26, 9.417], [-2.07, 5.542, 9.417], [-8.281, -2.608, 9.417], [-9.975, -0.326, 9.417], [-0.941, 8.15, 9.417], [-5.458, -2.282, 9.417], [-7.152, 0.0, 9.417], [-8.846, 2.282, 9.417], [-10.54, 4.564, 9.417], [-2.635, 10.432, 9.417], [-4.329, 0.326, 9.417], [-6.023, 2.608, 9.417], [-7.716, 4.89, 9.417], [-3.2, 2.934, 9.417], [-4.893, 5.216, 9.417], [-6.587, 7.498, 9.417], [-3.764, 7.824, 9.417], [-2.823, -0.326, 7.0], [0.0, 0.0, 7.0], [-1.694, 2.282, 7.0], [-3.388, 4.564, 7.0], [-9.598, -3.586, 7.0], [-0.565, 4.89, 7.0], [-2.258, 7.172, 7.0], [-6.775, -3.26, 7.0], [-8.469, -0.978, 7.0], [-10.163, 1.304, 7.0], [-1.129, 9.78, 7.0], [-3.952, 9.454, 7.0], [-5.646, -0.652, 7.0], [-7.34, 1.63, 7.0], [-9.034, 3.912, 7.0], [-4.517, 1.956, 7.0], [-6.211, 4.238, 7.0], [-7.905, 6.52, 7.0], [-5.082, 6.846, 7.0]]}, "structure_after_dft": {"cell_A": [[0.0, 12.387, 0.0], [-10.728, -6.194, 0.0], [0.0, 0.0, 28.731]], "symbols": ["Ga", "Ga", "S", "S", "Ga", "Ga", "S", "S", "Ga", "Ga", "S", "S", "Ga", "Ga", "S", "S", "Ga", "Ga", "S", "S", "Ga", "Ga", "S", "S", "Ga", "Ga", "S", "S", "Ga", "Ga", "S", "S", "Ga", "Ga", "S", "S", "Ga", "Ga", "S", "S", "Ga", "Ga", "S", "S", "Ga", "Ga", "S", "S", "Ag", "Ag", "Ag", "Ag", "Ag", "Ag", "Ag", "Ag", "Ag", "Ag", "Ag", "Ag", "Ag", "Ag", "Ag", "Ag", "Ag", "Ag", "Ag", "Ag", "Ag", "Ag", "Ag", "Ag", "Ag", "Ag", "Ag", "Ag", "Ag", "Ag", "Ag", "Ag", "Ag", "Ag", "Ag", "Ag", "Ag", "Ag", "Ag", "Ag", "Ag", "Ag", "Ag", "Ag", "Ag", "Ag", "Ag", "Ag", "Ag", "Ag", "Ag", "Ag", "Ag", "Ag", "Ag", "Ag", "Ag", "Ag", "Ag", "Ag", "Ag", "Ag", "Ag", "Ag", "Ag", "Ag", "Ag", "Ag", "Ag", "Ag", "Ag", "Ag", "Ag", "Ag", "Ag", "Ag"], "positions_A": [[-9.208, -2.709, 20.62], [-9.202, -2.708, 18.179], [-9.209, -0.644, 21.691], [-9.198, -0.648, 17.081], [-5.632, -2.705, 20.62], [-5.631, -2.703, 18.183], [-5.634, -0.643, 21.699], [-5.633, -0.643, 17.083], [-7.418, 0.389, 20.62], [-7.419, 0.383, 18.183], [-7.422, 2.456, 21.689], [-7.421, 2.442, 17.085], [-9.206, 3.486, 20.609], [-9.209, 3.483, 18.171], [-9.211, 5.551, 21.682], [-9.209, 5.55, 17.082], [-3.849, 0.39, 20.619], [-3.848, 0.39, 18.183], [-3.847, 2.456, 21.688], [-3.853, 2.448, 17.085], [-5.634, 3.486, 20.612], [-5.634, 3.483, 18.176], [-5.634, 5.552, 21.683], [-5.634, 5.549, 17.083], [-7.421, 6.585, 20.611], [-7.419, 6.589, 18.171], [-7.42, 8.646, 21.692], [-7.41, 8.654, 17.079], [-0.273, 0.389, 20.61], [-0.271, 0.393, 18.171], [-0.271, 2.452, 21.686], [-0.266, 2.454, 17.081], [-2.059, 3.483, 20.61], [-2.056, 3.484, 18.172], [-2.057, 5.551, 21.677], [-2.056, 5.55, 17.087], [-3.847, 6.588, 20.609], [-3.845, 6.588, 18.171], [-3.844, 8.648, 21.69], [-3.846, 8.659, 17.081], [-0.263, 6.584, 20.61], [-0.263, 6.581, 18.172], [-0.269, 8.648, 21.684], [-0.272, 8.647, 17.083], [-2.057, 9.683, 20.613], [-2.06, 9.683, 18.176], [-2.059, 11.745, 21.689], [-2.067, 11.748, 17.082], [-9.608, -3.584, 14.147], [-6.789, -3.261, 14.173], [-8.477, -0.969, 14.176], [-10.162, 1.31, 14.147], [-5.646, -0.652, 14.191], [-7.334, 1.642, 14.173], [-9.03, 3.916, 14.136], [-2.816, -0.337, 14.172], [-4.506, 1.958, 14.174], [-6.206, 4.244, 14.146], [-7.911, 6.521, 14.136], [0.001, -0.006, 14.136], [-1.69, 2.278, 14.147], [-3.384, 4.565, 14.143], [-5.088, 6.843, 14.148], [-0.568, 4.893, 14.143], [-2.26, 7.167, 14.142], [-3.957, 9.442, 14.174], [-1.126, 9.771, 14.146], [-0.188, 1.63, 11.781], [-8.093, -4.238, 11.781], [-9.787, -1.956, 11.781], [-0.753, 6.52, 11.781], [-6.964, -1.63, 11.781], [-8.658, 0.652, 11.781], [-10.351, 2.934, 11.781], [-4.14, -1.304, 11.781], [-5.834, 0.978, 11.781], [-7.528, 3.26, 11.781], [-9.222, 5.542, 11.781], [-1.317, 11.409, 11.781], [-3.011, 1.304, 11.781], [-4.705, 3.586, 11.781], [-6.399, 5.868, 11.781], [-1.882, 3.912, 11.781], [-3.576, 6.194, 11.781], [-5.27, 8.476, 11.781], [-2.447, 8.802, 11.781], [-1.506, 0.652, 9.417], [-9.41, -5.216, 9.417], [-0.376, 3.26, 9.417], [-2.07, 5.542, 9.417], [-8.281, -2.608, 9.417], [-9.975, -0.326, 9.417], [-0.941, 8.15, 9.417], [-5.458, -2.282, 9.417], [-7.152, 0.0, 9.417], [-8.846, 2.282, 9.417], [-10.54, 4.564, 9.417], [-2.635, 10.432, 9.417], [-4.329, 0.326, 9.417], [-6.023, 2.608, 9.417], [-7.716, 4.89, 9.417], [-3.2, 2.934, 9.417], [-4.893, 5.216, 9.417], [-6.587, 7.498, 9.417], [-3.764, 7.824, 9.417], [-2.823, -0.326, 7.032], [0.0, 0.0, 7.032], [-1.694, 2.282, 7.032], [-3.388, 4.564, 7.032], [-9.598, -3.586, 7.032], [-0.565, 4.89, 7.032], [-2.258, 7.172, 7.032], [-6.775, -3.26, 7.032], [-8.469, -0.978, 7.032], [-10.163, 1.304, 7.032], [-1.129, 9.78, 7.032], [-3.952, 9.454, 7.032], [-5.646, -0.652, 7.032], [-7.34, 1.63, 7.032], [-9.034, 3.912, 7.032], [-4.517, 1.956, 7.032], [-6.211, 4.238, 7.032], [-7.905, 6.52, 7.032], [-5.082, 6.846, 7.032]]}}, {"contact_thickness": "5 planes", "contact_strains": [-0.0141, -0.0141], "area_A2": 132.89, "weight": 0.5, "values": {"electron_barrier_eV": 0.483, "hole_barrier_eV": 2.791, "work_function_of_slab_underside_eV": 4.56, "vacuum_level_change_on_adding_sheet_eV": -0.527, "rigid_work_of_separation_J_per_m2": 0.455, "spacing_between_outer_planes_A": 2.856}, "largest_force_eV_per_A": 0.009, "structure_from_learned_potential": {"cell_A": [[0.0, 12.387, 0.0], [-10.728, -6.194, 0.0], [0.0, 0.0, 31.15]], "symbols": ["Ga", "Ga", "S", "S", "Ga", "Ga", "S", "S", "Ga", "Ga", "S", "S", "Ga", "Ga", "S", "S", "Ga", "Ga", "S", "S", "Ga", "Ga", "S", "S", "Ga", "Ga", "S", "S", "Ga", "Ga", "S", "S", "Ga", "Ga", "S", "S", "Ga", "Ga", "S", "S", "Ga", "Ga", "S", "S", "Ga", "Ga", "S", "S", "Ag", "Ag", "Ag", "Ag", "Ag", "Ag", "Ag", "Ag", "Ag", "Ag", "Ag", "Ag", "Ag", "Ag", "Ag", "Ag", "Ag", "Ag", "Ag", "Ag", "Ag", "Ag", "Ag", "Ag", "Ag", "Ag", "Ag", "Ag", "Ag", "Ag", "Ag", "Ag", "Ag", "Ag", "Ag", "Ag", "Ag", "Ag", "Ag", "Ag", "Ag", "Ag", "Ag", "Ag", "Ag", "Ag", "Ag", "Ag", "Ag", "Ag", "Ag", "Ag", "Ag", "Ag", "Ag", "Ag", "Ag", "Ag", "Ag", "Ag", "Ag", "Ag", "Ag", "Ag", "Ag", "Ag", "Ag", "Ag", "Ag", "Ag", "Ag", "Ag", "Ag", "Ag", "Ag", "Ag", "Ag", "Ag", "Ag", "Ag", "Ag", "Ag", "Ag", "Ag", "Ag", "Ag", "Ag", "Ag", "Ag", "Ag", "Ag", "Ag", "Ag", "Ag", "Ag"], "positions_A": [[-9.142, -2.698, 23.053], [-9.144, -2.703, 20.595], [-9.149, -0.634, 24.133], [-9.131, -0.642, 19.488], [-5.566, -2.694, 23.069], [-5.567, -2.698, 20.618], [-5.567, -0.63, 24.15], [-5.575, -0.635, 19.506], [-7.354, 0.397, 23.069], [-7.359, 0.392, 20.618], [-7.358, 2.469, 24.13], [-7.362, 2.444, 19.487], [-9.144, 3.493, 23.048], [-9.15, 3.488, 20.589], [-9.143, 5.562, 24.115], [-9.145, 5.558, 19.478], [-3.783, 0.399, 23.064], [-3.788, 0.4, 20.611], [-3.779, 2.47, 24.128], [-3.795, 2.453, 19.479], [-5.569, 3.496, 23.052], [-5.574, 3.493, 20.59], [-5.567, 5.563, 24.122], [-5.571, 5.558, 19.464], [-7.352, 6.595, 23.047], [-7.351, 6.589, 20.587], [-7.358, 8.655, 24.132], [-7.345, 8.665, 19.491], [-0.206, 0.401, 23.047], [-0.208, 0.402, 20.586], [-0.206, 2.465, 24.122], [-0.203, 2.464, 19.469], [-1.992, 3.494, 23.044], [-1.997, 3.494, 20.58], [-1.993, 5.56, 24.116], [-1.992, 5.558, 19.462], [-3.78, 6.595, 23.047], [-3.781, 6.59, 20.583], [-3.775, 8.655, 24.131], [-3.788, 8.672, 19.484], [-0.202, 6.592, 23.048], [-0.207, 6.588, 20.584], [-0.204, 8.658, 24.122], [-0.209, 8.656, 19.47], [-1.992, 9.691, 23.05], [-1.996, 9.689, 20.592], [-1.988, 11.755, 24.128], [-2.01, 11.759, 19.486], [-9.61, -3.576, 16.62], [-6.79, -3.257, 16.643], [-8.473, -0.96, 16.641], [-10.159, 1.318, 16.622], [-5.641, -0.649, 16.65], [-7.326, 1.649, 16.638], [-9.022, 3.922, 16.605], [-2.809, -0.337, 16.637], [-4.497, 1.959, 16.635], [-6.2, 4.248, 16.614], [-7.913, 6.528, 16.606], [0.003, -0.004, 16.602], [-1.684, 2.284, 16.615], [-3.379, 4.564, 16.611], [-5.089, 6.842, 16.62], [-0.566, 4.906, 16.614], [-2.264, 7.169, 16.613], [-3.956, 9.443, 16.638], [-1.122, 9.772, 16.613], [-0.188, 1.63, 14.23], [-8.093, -4.238, 14.23], [-9.787, -1.956, 14.23], [-0.753, 6.52, 14.23], [-6.964, -1.63, 14.23], [-8.658, 0.652, 14.23], [-10.351, 2.934, 14.23], [-4.14, -1.304, 14.23], [-5.834, 0.978, 14.23], [-7.528, 3.26, 14.23], [-9.222, 5.542, 14.23], [-1.317, 11.409, 14.23], [-3.011, 1.304, 14.23], [-4.705, 3.586, 14.23], [-6.399, 5.868, 14.23], [-1.882, 3.912, 14.23], [-3.576, 6.194, 14.23], [-5.27, 8.476, 14.23], [-2.447, 8.802, 14.23], [-1.506, 0.652, 11.827], [-9.41, -5.216, 11.827], [-0.376, 3.26, 11.827], [-2.07, 5.542, 11.827], [-8.281, -2.608, 11.827], [-9.975, -0.326, 11.827], [-0.941, 8.15, 11.827], [-5.458, -2.282, 11.827], [-7.152, 0.0, 11.827], [-8.846, 2.282, 11.827], [-10.54, 4.564, 11.827], [-2.635, 10.432, 11.827], [-4.329, 0.326, 11.827], [-6.023, 2.608, 11.827], [-7.716, 4.89, 11.827], [-3.2, 2.934, 11.827], [-4.893, 5.216, 11.827], [-6.587, 7.498, 11.827], [-3.764, 7.824, 11.827], [-2.823, -0.326, 9.419], [0.0, 0.0, 9.419], [-1.694, 2.282, 9.419], [-3.388, 4.564, 9.419], [-9.598, -3.586, 9.419], [-0.565, 4.89, 9.419], [-2.258, 7.172, 9.419], [-6.775, -3.26, 9.419], [-8.469, -0.978, 9.419], [-10.163, 1.304, 9.419], [-1.129, 9.78, 9.419], [-3.952, 9.454, 9.419], [-5.646, -0.652, 9.419], [-7.34, 1.63, 9.419], [-9.034, 3.912, 9.419], [-4.517, 1.956, 9.419], [-6.211, 4.238, 9.419], [-7.905, 6.52, 9.419], [-5.082, 6.846, 9.419], [-4.14, -1.304, 7.0], [-1.317, 11.409, 7.0], [-3.011, 1.304, 7.0], [-4.705, 3.586, 7.0], [-0.188, 1.63, 7.0], [-1.882, 3.912, 7.0], [-3.576, 6.194, 7.0], [-8.093, -4.238, 7.0], [-9.787, -1.956, 7.0], [-0.753, 6.52, 7.0], [-2.447, 8.802, 7.0], [-5.27, 8.476, 7.0], [-6.964, -1.63, 7.0], [-8.658, 0.652, 7.0], [-10.351, 2.934, 7.0], [-5.834, 0.978, 7.0], [-7.528, 3.26, 7.0], [-9.222, 5.542, 7.0], [-6.399, 5.868, 7.0]]}, "structure_after_dft": {"cell_A": [[0.0, 12.387, 0.0], [-10.728, -6.194, 0.0], [0.0, 0.0, 31.15]], "symbols": ["Ga", "Ga", "S", "S", "Ga", "Ga", "S", "S", "Ga", "Ga", "S", "S", "Ga", "Ga", "S", "S", "Ga", "Ga", "S", "S", "Ga", "Ga", "S", "S", "Ga", "Ga", "S", "S", "Ga", "Ga", "S", "S", "Ga", "Ga", "S", "S", "Ga", "Ga", "S", "S", "Ga", "Ga", "S", "S", "Ga", "Ga", "S", "S", "Ag", "Ag", "Ag", "Ag", "Ag", "Ag", "Ag", "Ag", "Ag", "Ag", "Ag", "Ag", "Ag", "Ag", "Ag", "Ag", "Ag", "Ag", "Ag", "Ag", "Ag", "Ag", "Ag", "Ag", "Ag", "Ag", "Ag", "Ag", "Ag", "Ag", "Ag", "Ag", "Ag", "Ag", "Ag", "Ag", "Ag", "Ag", "Ag", "Ag", "Ag", "Ag", "Ag", "Ag", "Ag", "Ag", "Ag", "Ag", "Ag", "Ag", "Ag", "Ag", "Ag", "Ag", "Ag", "Ag", "Ag", "Ag", "Ag", "Ag", "Ag", "Ag", "Ag", "Ag", "Ag", "Ag", "Ag", "Ag", "Ag", "Ag", "Ag", "Ag", "Ag", "Ag", "Ag", "Ag", "Ag", "Ag", "Ag", "Ag", "Ag", "Ag", "Ag", "Ag", "Ag", "Ag", "Ag", "Ag", "Ag", "Ag", "Ag", "Ag", "Ag", "Ag", "Ag"], "positions_A": [[-9.122, -2.677, 22.977], [-9.119, -2.675, 20.542], [-9.128, -0.613, 24.052], [-9.113, -0.616, 19.443], [-5.548, -2.673, 22.988], [-5.546, -2.67, 20.554], [-5.549, -0.611, 24.065], [-5.551, -0.612, 19.449], [-7.335, 0.418, 22.986], [-7.334, 0.416, 20.552], [-7.338, 2.487, 24.05], [-7.337, 2.471, 19.442], [-9.123, 3.516, 22.969], [-9.124, 3.514, 20.533], [-9.125, 5.582, 24.04], [-9.123, 5.583, 19.441], [-3.765, 0.42, 22.984], [-3.767, 0.422, 20.548], [-3.762, 2.489, 24.048], [-3.77, 2.477, 19.439], [-5.552, 3.518, 22.973], [-5.551, 3.513, 20.537], [-5.547, 5.584, 24.041], [-5.548, 5.582, 19.441], [-7.336, 6.618, 22.97], [-7.334, 6.617, 20.536], [-7.337, 8.677, 24.054], [-7.326, 8.687, 19.447], [-0.187, 0.42, 22.969], [-0.188, 0.422, 20.533], [-0.188, 2.485, 24.041], [-0.18, 2.487, 19.44], [-1.976, 3.516, 22.967], [-1.976, 3.516, 20.531], [-1.972, 5.582, 24.037], [-1.972, 5.583, 19.437], [-3.76, 6.62, 22.968], [-3.759, 6.618, 20.533], [-3.757, 8.678, 24.052], [-3.766, 8.692, 19.442], [-0.181, 6.613, 22.968], [-0.182, 6.612, 20.533], [-0.184, 8.678, 24.041], [-0.188, 8.679, 19.44], [-1.974, 9.713, 22.974], [-1.977, 9.716, 20.538], [-1.972, 11.777, 24.049], [-1.986, 11.781, 19.442], [-9.61, -3.583, 16.582], [-6.79, -3.261, 16.61], [-8.476, -0.967, 16.609], [-10.16, 1.311, 16.578], [-5.643, -0.652, 16.621], [-7.331, 1.643, 16.603], [-9.029, 3.917, 16.565], [-2.814, -0.339, 16.601], [-4.504, 1.957, 16.602], [-6.206, 4.245, 16.574], [-7.913, 6.522, 16.57], [0.0, -0.006, 16.565], [-1.69, 2.278, 16.574], [-3.384, 4.565, 16.57], [-5.089, 6.842, 16.581], [-0.568, 4.894, 16.574], [-2.259, 7.167, 16.573], [-3.955, 9.44, 16.607], [-1.125, 9.77, 16.575], [-0.188, 1.63, 14.222], [-8.093, -4.238, 14.222], [-9.787, -1.956, 14.222], [-0.753, 6.52, 14.222], [-6.964, -1.63, 14.222], [-8.658, 0.652, 14.222], [-10.351, 2.934, 14.222], [-4.14, -1.304, 14.222], [-5.834, 0.978, 14.222], [-7.528, 3.26, 14.222], [-9.222, 5.542, 14.222], [-1.317, 11.409, 14.222], [-3.011, 1.304, 14.222], [-4.705, 3.586, 14.222], [-6.399, 5.868, 14.222], [-1.882, 3.912, 14.222], [-3.576, 6.194, 14.222], [-5.27, 8.476, 14.222], [-2.447, 8.802, 14.222], [-1.506, 0.652, 11.86], [-9.41, -5.216, 11.86], [-0.376, 3.26, 11.86], [-2.07, 5.542, 11.86], [-8.281, -2.608, 11.86], [-9.975, -0.326, 11.86], [-0.941, 8.15, 11.86], [-5.458, -2.282, 11.86], [-7.152, 0.0, 11.86], [-8.846, 2.282, 11.86], [-10.54, 4.564, 11.86], [-2.635, 10.432, 11.86], [-4.329, 0.326, 11.86], [-6.023, 2.608, 11.86], [-7.716, 4.89, 11.86], [-3.2, 2.934, 11.86], [-4.893, 5.216, 11.86], [-6.587, 7.498, 11.86], [-3.764, 7.824, 11.86], [-2.823, -0.326, 9.49], [0.0, 0.0, 9.49], [-1.694, 2.282, 9.49], [-3.388, 4.564, 9.49], [-9.598, -3.586, 9.49], [-0.565, 4.89, 9.49], [-2.258, 7.172, 9.49], [-6.775, -3.26, 9.49], [-8.469, -0.978, 9.49], [-10.163, 1.304, 9.49], [-1.129, 9.78, 9.49], [-3.952, 9.454, 9.49], [-5.646, -0.652, 9.49], [-7.34, 1.63, 9.49], [-9.034, 3.912, 9.49], [-4.517, 1.956, 9.49], [-6.211, 4.238, 9.49], [-7.905, 6.52, 9.49], [-5.082, 6.846, 9.49], [-4.14, -1.304, 7.115], [-1.317, 11.409, 7.115], [-3.011, 1.304, 7.115], [-4.705, 3.586, 7.115], [-0.188, 1.63, 7.115], [-1.882, 3.912, 7.115], [-3.576, 6.194, 7.115], [-8.093, -4.238, 7.115], [-9.787, -1.956, 7.115], [-0.753, 6.52, 7.115], [-2.447, 8.802, 7.115], [-5.27, 8.476, 7.115], [-6.964, -1.63, 7.115], [-8.658, 0.652, 7.115], [-10.351, 2.934, 7.115], [-5.834, 0.978, 7.115], [-7.528, 3.26, 7.115], [-9.222, 5.542, 7.115], [-6.399, 5.868, 7.115]]}}], "run_times": ["starting structure from the learned potential PET-MAD, 2 runs (124 to 143 atoms): 81 to 212 s each on 16 vCPUs (AMD EPYC).", "r²SCAN+rVV10 relaxation in our DFT code, 2 runs (124 to 143 atoms): 884 to 1,564 s each on 60 vCPUs (AMD EPYC).", "r²SCAN+rVV10 single point in our DFT code, 2 runs (124 to 143 atoms): 279 to 283 s each on 60 vCPUs (AMD EPYC).", "r²SCAN+rVV10 single points on the whole and its two parts in our DFT code, 2 runs (124 to 143 atoms): 216 to 258 s each on 60 vCPUs (AMD EPYC)."]}